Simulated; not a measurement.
{"series": "on hydroxylated α-Al₂O₃(0001), with 15.3 bridging OH per nm²: SiMe₂(NMe₂)₂ loses one NMe₂ after another, the first as it arrives from the gas", "what_changes": "the number of ligands already lost", "about": "These values are gathered from the members' own records, and the series may have further members that aren't given here. A pair of members is compared in the methods that have both. The methods disagree on it if two put it in opposite orders, each by more than any stated margin, and it's otherwise too close to tell if one is within that margin. Signs are counted likewise. A percentage is null where the mean size is within the margin. Agreement between methods doesn't show that they're right.", "quantities": [{"quantity": "the barrier from the lowest earlier minimum on the surface to the saddle, in eV", "methods_and_checks": ["Plane-wave PAW DFT on slabs in the DFT code, with no zero-point terms. A learned potential proposed the structures, r²SCAN+rVV10 converged them, and any other method is a single point on those. This sort of step missed our check against measurements. Against 4 measured apparent activation energies, of silanes with silica's OH and of water with Al–CH₃, with zero-point terms added, r²SCAN+rVV10 was off by 0.27 eV on average (31% of their mean size), and too low in 2. On the same structures the error was 0.26 eV (30%) in HSE06-D3(BJ), 0.28 eV (33%) in rev-vdW-DF2, 0.48 eV (56%) in RPBE. Of 5 differences over 0.3 eV between those cases, r²SCAN+rVV10 had the right sign in 3, and was off by 0.45 eV (55%) on average. One reference was measured in supercritical CO₂, and one is our slope through two measured rates. No barrier of a metal precursor, or on a nitride, was checked. As a rough test of energies, one molecule's ligand exchanges in r²SCAN+rVV10 released this share of a whole cycle's measured heat, which includes the film's condensation: 72% for Al₂O₃. RPBE has no dispersion term, so can put a state that dispersion binds, as it does a large adsorbed molecule, far too high. The methods' agreement is therefore also counted without it."], "members": [{"member": "0", "r²SCAN+rVV10": 1.9, "HSE06-D3(BJ)": 1.99, "rev-vdW-DF2": 1.85, "RPBE": 2.56, "ωB97M-V": 1.93}, {"member": "1", "r²SCAN+rVV10": 1.0, "HSE06-D3(BJ)": 1.05, "rev-vdW-DF2": 0.92, "RPBE": 1.06, "ωB97M-V": 1.0}], "agreement": {"margin": 0.03, "all methods but RPBE": {"on_each_member's_sign": {"agree": 2, "disagree": 0}, "on_each_pair's_order": {"agree": 1, "disagree": 0}}, "all methods": {"on_each_member's_sign": {"agree": 2, "disagree": 0}, "on_each_pair's_order": {"agree": 1, "disagree": 0}}, "HSE06-D3(BJ) against r²SCAN+rVV10": {"on_each_member's_sign": {"agree": 2, "disagree": 0}, "on_each_pair's_order": {"agree": 1, "disagree": 0}, "mean_difference": 0.07, "mean_absolute_difference_as_percent_of_the_mean_size": 4.8, "mean_absolute_difference_in_changes_between_members_as_percent_of_their_mean_size": 4.4}, "rev-vdW-DF2 against r²SCAN+rVV10": {"on_each_member's_sign": {"agree": 2, "disagree": 0}, "on_each_pair's_order": {"agree": 1, "disagree": 0}, "mean_difference": -0.065, "mean_absolute_difference_as_percent_of_the_mean_size": 4.5, "mean_absolute_difference_in_changes_between_members_as_percent_of_their_mean_size": 3.3}, "ωB97M-V against r²SCAN+rVV10": {"on_each_member's_sign": {"agree": 2, "disagree": 0}, "on_each_pair's_order": {"agree": 1, "disagree": 0}, "mean_difference": 0.015, "mean_absolute_difference_as_percent_of_the_mean_size": 1.0, "mean_absolute_difference_in_changes_between_members_as_percent_of_their_mean_size": 3.3}, "RPBE against r²SCAN+rVV10": {"on_each_member's_sign": {"agree": 2, "disagree": 0}, "on_each_pair's_order": {"agree": 1, "disagree": 0}, "mean_difference": 0.36, "mean_absolute_difference_as_percent_of_the_mean_size": 24.8, "mean_absolute_difference_in_changes_between_members_as_percent_of_their_mean_size": 66.7}}}, {"quantity": "the largest rise on the whole way from the reactants to the products, any desorption included, in eV", "methods_and_checks": ["Plane-wave PAW DFT on slabs in the DFT code, with no zero-point terms. A learned potential proposed the structures, r²SCAN+rVV10 converged them, and any other method is a single point on those. This sort of step missed our check against measurements. Against 4 measured apparent activation energies, of silanes with silica's OH and of water with Al–CH₃, with zero-point terms added, r²SCAN+rVV10 was off by 0.27 eV on average (31% of their mean size), and too low in 2. On the same structures the error was 0.26 eV (30%) in HSE06-D3(BJ), 0.28 eV (33%) in rev-vdW-DF2, 0.48 eV (56%) in RPBE. Of 5 differences over 0.3 eV between those cases, r²SCAN+rVV10 had the right sign in 3, and was off by 0.45 eV (55%) on average. One reference was measured in supercritical CO₂, and one is our slope through two measured rates. No barrier of a metal precursor, or on a nitride, was checked. As a rough test of energies, one molecule's ligand exchanges in r²SCAN+rVV10 released this share of a whole cycle's measured heat, which includes the film's condensation: 72% for Al₂O₃. RPBE has no dispersion term, so can put a state that dispersion binds, as it does a large adsorbed molecule, far too high. The methods' agreement is therefore also counted without it."], "members": [{"member": "0", "r²SCAN+rVV10": 1.9, "HSE06-D3(BJ)": 1.99, "rev-vdW-DF2": 1.85, "RPBE": 3.15, "ωB97M-V": 1.93}, {"member": "1", "r²SCAN+rVV10": 1.0, "HSE06-D3(BJ)": 1.05, "rev-vdW-DF2": 0.92, "RPBE": 1.06, "ωB97M-V": 1.0}], "agreement": {"margin": 0.03, "all methods but RPBE": {"on_each_member's_sign": {"agree": 2, "disagree": 0}, "on_each_pair's_order": {"agree": 1, "disagree": 0}}, "all methods": {"on_each_member's_sign": {"agree": 2, "disagree": 0}, "on_each_pair's_order": {"agree": 1, "disagree": 0}}, "HSE06-D3(BJ) against r²SCAN+rVV10": {"on_each_member's_sign": {"agree": 2, "disagree": 0}, "on_each_pair's_order": {"agree": 1, "disagree": 0}, "mean_difference": 0.07, "mean_absolute_difference_as_percent_of_the_mean_size": 4.8, "mean_absolute_difference_in_changes_between_members_as_percent_of_their_mean_size": 4.4}, "rev-vdW-DF2 against r²SCAN+rVV10": {"on_each_member's_sign": {"agree": 2, "disagree": 0}, "on_each_pair's_order": {"agree": 1, "disagree": 0}, "mean_difference": -0.065, "mean_absolute_difference_as_percent_of_the_mean_size": 4.5, "mean_absolute_difference_in_changes_between_members_as_percent_of_their_mean_size": 3.3}, "ωB97M-V against r²SCAN+rVV10": {"on_each_member's_sign": {"agree": 2, "disagree": 0}, "on_each_pair's_order": {"agree": 1, "disagree": 0}, "mean_difference": 0.015, "mean_absolute_difference_as_percent_of_the_mean_size": 1.0, "mean_absolute_difference_in_changes_between_members_as_percent_of_their_mean_size": 3.3}, "RPBE against r²SCAN+rVV10": {"on_each_member's_sign": {"agree": 2, "disagree": 0}, "on_each_pair's_order": {"agree": 1, "disagree": 0}, "mean_difference": 0.655, "mean_absolute_difference_as_percent_of_the_mean_size": 45.2, "mean_absolute_difference_in_changes_between_members_as_percent_of_their_mean_size": 132.2}}}, {"quantity": "the reaction energy, in eV", "methods_and_checks": ["Plane-wave PAW DFT on slabs in the DFT code, with no zero-point terms. A learned potential proposed the structures, r²SCAN+rVV10 converged them, and any other method is a single point on those. This sort of step missed our check against measurements. Against 4 measured apparent activation energies, of silanes with silica's OH and of water with Al–CH₃, with zero-point terms added, r²SCAN+rVV10 was off by 0.27 eV on average (31% of their mean size), and too low in 2. On the same structures the error was 0.26 eV (30%) in HSE06-D3(BJ), 0.28 eV (33%) in rev-vdW-DF2, 0.48 eV (56%) in RPBE. Of 5 differences over 0.3 eV between those cases, r²SCAN+rVV10 had the right sign in 3, and was off by 0.45 eV (55%) on average. One reference was measured in supercritical CO₂, and one is our slope through two measured rates. No barrier of a metal precursor, or on a nitride, was checked. As a rough test of energies, one molecule's ligand exchanges in r²SCAN+rVV10 released this share of a whole cycle's measured heat, which includes the film's condensation: 72% for Al₂O₃. RPBE has no dispersion term, so can put a state that dispersion binds, as it does a large adsorbed molecule, far too high. The methods' agreement is therefore also counted without it."], "members": [{"member": "0", "r²SCAN+rVV10": -0.94, "HSE06-D3(BJ)": -1.04, "rev-vdW-DF2": -0.84, "RPBE": 0.14, "ωB97M-V": -0.99}, {"member": "1", "r²SCAN+rVV10": 0.53, "HSE06-D3(BJ)": 0.47, "rev-vdW-DF2": 0.47, "RPBE": -0.42, "ωB97M-V": 0.5}], "agreement": {"margin": 0.03, "all methods but RPBE": {"on_each_member's_sign": {"agree": 2, "disagree": 0}, "on_each_pair's_order": {"agree": 1, "disagree": 0}}, "all methods": {"on_each_member's_sign": {"agree": 0, "disagree": 2}, "on_each_pair's_order": {"agree": 0, "disagree": 1}}, "HSE06-D3(BJ) against r²SCAN+rVV10": {"on_each_member's_sign": {"agree": 2, "disagree": 0}, "on_each_pair's_order": {"agree": 1, "disagree": 0}, "mean_difference": -0.08, "mean_absolute_difference_as_percent_of_the_mean_size": 10.9, "mean_absolute_difference_in_changes_between_members_as_percent_of_their_mean_size": 2.7}, "rev-vdW-DF2 against r²SCAN+rVV10": {"on_each_member's_sign": {"agree": 2, "disagree": 0}, "on_each_pair's_order": {"agree": 1, "disagree": 0}, "mean_difference": 0.02, "mean_absolute_difference_as_percent_of_the_mean_size": 10.9, "mean_absolute_difference_in_changes_between_members_as_percent_of_their_mean_size": 10.9}, "ωB97M-V against r²SCAN+rVV10": {"on_each_member's_sign": {"agree": 2, "disagree": 0}, "on_each_pair's_order": {"agree": 1, "disagree": 0}, "mean_difference": -0.04, "mean_absolute_difference_as_percent_of_the_mean_size": 5.4, "mean_absolute_difference_in_changes_between_members_as_percent_of_their_mean_size": 1.4}, "RPBE against r²SCAN+rVV10": {"on_each_member's_sign": {"agree": 0, "disagree": 2}, "on_each_pair's_order": {"agree": 0, "disagree": 1}, "mean_difference": 0.065, "mean_absolute_difference_as_percent_of_the_mean_size": 138.1, "mean_absolute_difference_in_changes_between_members_as_percent_of_their_mean_size": 138.1}}}]}